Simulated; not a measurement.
{"formula": "AuTeSe", "space_group": "P2/c", "property": "Bader charges", "method": {"name": "r²SCAN+rVV10, with Bader's analysis of the density", "program": "our DFT code", "known_error": "In our tests on over 100 crystals, our DFT code's and VASP's mean charges of an element differed by 0.01 e in the median, and by about 0.3 e at most, in perchlorates, where our DFT code's match a calculation with all the electrons."}, "notes": ["Sites are numbered by element in the order of the structure's list, and are given only where an element's atoms differ by 0.05 e or more.", "A Bader charge is not an oxidation state: in a salt it's usually smaller, and in an alloy it also counts how the atoms share the space.", "Our own script averages the atoms' charges, and gives any maximum of the density on a bond between two like atoms of a non-metal or metalloid to those atoms.", "Electrons between the atoms, as in an electride, count as an atom's unless the density has a maximum there.", "The values leave out spin–orbit coupling."], "structure": {"cell": {"a": 8.505, "b": 4.323, "c": 9.809, "beta": 124.49}, "sites": [["Au", "2a", 0, 0, 0], ["Au", "2f", 0.5, 0.4622, 0.25], ["Te", "4g", 0.3117, 0.0352, 0.8109], ["Se", "4g", 0.1918, 0.3969, 0.9612]], "relaxed_in": "r²SCAN+rVV10", "starting_structure": "a calculated one, made by putting other elements into a structure from the Materials Project or the Crystallography Open Database and relaxing it with the learned potential PET-OMat"}, "values": {"mean_charges_e": {"Au": -0.07, "Te": 0.27, "Se": -0.2}, "charges_of_unlike_sites_e": {"Au1": -0.04, "Au2": -0.1}, "mean_basin_volumes_Å3": {"Au": 22.4, "Te": 27.7, "Se": 24.2}}, "ground_state": {"method": "r²SCAN+rVV10", "program": "our DFT code", "energy_above_hull_meV_per_atom": 41, "magnetic_order": "none"}, "run_times": {"this_property": ["Our DFT code, r²SCAN+rVV10 single point with Bader charges (12 atoms, 300 k-points): 24 s on 16 vCPUs (AMD EPYC)."]}}